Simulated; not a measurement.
{"formula": "TlSrLaCl6", "space_group": "P-31c", "property": "Bader charges", "method": {"name": "r²SCAN+rVV10, with Bader's analysis of the density", "program": "our DFT code", "known_error": "In our tests on over 100 crystals, our DFT code's and VASP's mean charges of an element differed by 0.01 e in the median, and by about 0.3 e at most, in perchlorates, where our DFT code's match a calculation with all the electrons."}, "notes": ["A Bader charge is not an oxidation state: in a salt it's usually smaller, and in an alloy it also counts how the atoms share the space.", "Our own script averages the atoms' charges, and gives any maximum of the density on a bond between two like atoms of a non-metal or metalloid to those atoms.", "The values leave out spin–orbit coupling.", "The remaining notes are on the crystal's structure and ground state.", "Without spin–orbit coupling, the gap in r²SCAN+rVV10 of a halide of Tl or Pb is typically about 10% too narrow.", "With spin–orbit coupling a gap in r²SCAN+rVV10 is usually too narrow, so it needn't be nearer the real one than the gap without."], "values": {"mean_charges_e": {"Tl": 0.79, "Sr": 1.63, "La": 2.12, "Cl": -0.76}, "mean_basin_volumes_Å3": {"Tl": 33.4, "Sr": 19.0, "La": 20.9, "Cl": 37.3}}, "structure": {"cell": {"a": 7.524, "c": 12.497}, "sites": [["Tl", "2b", 0, 0, 0], ["Sr", "2c", "1/3", "2/3", 0.25], ["La", "2d", "2/3", "1/3", 0.25], ["Cl", "12i", 0.0091, 0.3697, 0.6281]], "relaxed_in": "r²SCAN+rVV10", "starting_structure": "a calculated one from the Alexandria database"}, "ground_state": {"method": "r²SCAN+rVV10", "program": "our DFT code", "energy_above_hull_meV_per_atom": 111, "magnetic_order": "none"}, "notes_on_the_results": {"notes": ["The basins leave out 3% of the cell, where the density is under 0.001 electrons per bohr³."]}, "run_times": {"this_property": ["Our DFT code, r²SCAN+rVV10 single point with Bader charges (18 atoms, 75 k-points): 15 s on 16 vCPUs (Intel Xeon)."]}}